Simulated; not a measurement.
{"formula": "BaZr(BO3)2", "space_group": "R-3", "property": "Bader charges", "method": {"name": "r²SCAN, with Bader's analysis of the density", "program": "our DFT code", "known_error": "In our tests on over 100 crystals, our DFT code's and VASP's mean charges of an element differed by 0.01 e in the median, and by about 0.3 e at most, in perchlorates, where our DFT code's match a calculation with all the electrons."}, "notes": ["A Bader charge is not an oxidation state: in a salt it's usually smaller, and in an alloy it also counts how the atoms share the space.", "Our own script averages the atoms' charges, and gives any maximum of the density on a bond between two like atoms of a non-metal or metalloid to those atoms.", "The remaining notes are on the crystal's structure and ground state.", "The gap in r²SCAN is typically 20 to 30% too narrow, by our tests."], "structure": {"cell": {"a": 5.182, "c": 16.957}, "sites": [["Ba", "3a", 0, 0, 0], ["Zr", "3b", 0, 0, 0.5], ["B", "6c", 0, 0, 0.2384], ["O", "18f", 0.0345, 0.4619, 0.9066]], "relaxed_in": "r²SCAN", "starting_structure": "a calculated one from the Alexandria database"}, "values": {"mean_charges_e": {"Ba": 1.69, "Zr": 2.76, "B": 2.42, "O": -1.55}, "mean_basin_volumes_Å3": {"Ba": 24.6, "Zr": 10.0, "B": 1.6, "O": 15.6}}, "ground_state": {"method": "r²SCAN", "program": "our DFT code", "energy_above_hull_meV_per_atom": 0, "magnetic_order": "none"}, "run_times": {"this_property": ["Our DFT code, r²SCAN single point with Bader charges (10 atoms, 320 k-points): 15 s on 4 vCPUs (AMD EPYC)."]}}